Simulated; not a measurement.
{"formula": "Ba2HfS4", "space_group": "I4/mmm", "property": "phonon spectrum", "method": {"name": "harmonic phonons by finite displacements in r²SCAN+rVV10", "program": "The DFT code for the forces and phonopy 4.13 for the interpolation, with our own scripts for the force constants and sums", "known_error": "In our tests of r²SCAN on insulators without moments, the highest optical frequency at Γ, without any longitudinal shift, was typically 1.3% from the measured one (91 crystals) and the entropy at 298 K 1.2% (62), with nine in ten within about 6 and 4%, but one soft polar mode was 30% too low."}, "notes": ["The force constants are from frozen waves at 4 distinct wavevectors, on a superlattice that is at least 9 Å across.", "The LO–TO splitting is from Born charges and ε∞ found by perturbation theory with r²SCAN.", "The optical frequencies at Γ are without the shift of the longitudinal modes.", "The sums over the modes are given whether or not the crystal survives to each temperature, and leave out anharmonicity and thermal expansion.", "An instability between the calculated wavevectors could be missed, as could a weak one to a uniform strain.", "The Debye temperature is that of a Debye spectrum with the same mean frequency, and can lie far from the usual one, which rests on the sound waves.", "The dispersion's lines are in the reciprocal axes of the conventional cell, and run from Γ up to the wave that doubles the primitive cell. A point with * is interpolated, which is least sure for the lowest branches, and can make a real mode imaginary. At ζ = 0 the longitudinal modes have their shift for that direction. On a superlattice under 10 Å across, a low mode with * can be off by half or more, as one was in our test of HfVGe.", "Wavevectors q are in the reciprocal axes of the conventional cell.", "The values leave out spin–orbit coupling.", "The remaining notes are on the crystal's structure and ground state.", "The gap in r²SCAN+rVV10 is typically 20 to 30% too narrow, by our tests."], "caution": "Some of these results are doubtful; see the notes after them.", "values": {"has_imaginary_modes": null, "highest_frequency_cm-1": 474, "optical_frequencies_at_gamma_cm-1": [61, 61, 64, 64, 90, 90, 110, 116, 132, 132, 137, 137, 151, 159, 270, 320, 371, 371], "highest_longitudinal_frequency_at_gamma_cm-1": 427, "frequencies_at_zone_boundary_cm-1": {"q = (1/2, 1/2, 0)": [15, 39, 59, 62, 67, 72, 78, 96, 104, 113, 113, 133, 191, 193, 197, 200, 230, 268, 278, 361, 474], "q = (0, 0, 1)": [30, 30, 56, 56, 66, 66, 78, 90, 103, 105, 105, 127, 127, 132, 132, 150, 212, 312, 344, 371, 371], "q = (1/2, 0, 1/2)": [46, 55, 56, 61, 66, 81, 86, 103, 105, 117, 133, 137, 157, 162, 175, 210, 211, 279, 290, 368, 450]}, "dispersion_cm-1": {"(ζ, 0, 0)": {"ζ = 0": [0, 0, 0, 61, 61, 64, 66, 90, 110, 111, 116, 132, 137, 137, 151, 159, 212, 270, 320, 371, 427], "ζ = 1/4*": [34, 35, 60, 61, 64, 67, 96, 96, 103, 118, 121, 136, 138, 155, 155, 187, 213, 271, 307, 370, 441], "ζ = 1/2*": [46, 55, 58, 59, 67, 81, 83, 101, 105, 119, 137, 137, 157, 159, 175, 210, 211, 277, 292, 368, 451], "ζ = 3/4*": [45, 47, 57, 64, 67, 79, 90, 97, 105, 106, 114, 131, 138, 154, 160, 171, 214, 294, 298, 370, 430], "ζ = 1": [30, 30, 56, 56, 66, 66, 78, 90, 103, 105, 105, 127, 127, 132, 132, 150, 212, 312, 344, 371, 371]}, "(ζ, ζ, 0)": {"ζ = 0": [0, 0, 0, 61, 61, 64, 66, 90, 110, 111, 116, 132, 137, 137, 151, 159, 212, 270, 320, 371, 427], "ζ = 1/8*": [24, 38, 47, 59, 63, 76, 77, 105, 114, 116, 121, 124, 127, 131, 168, 170, 215, 270, 312, 369, 436], "ζ = 1/4*": [36, 56, 61, 64, 66, 95, 97, 100, 107, 119, 119, 123, 141, 157, 184, 186, 223, 270, 297, 366, 454], "ζ = 3/8*": [35, 48, 60, 66, 72, 79, 86, 97, 104, 110, 116, 132, 177, 182, 194, 196, 229, 269, 284, 363, 468], "ζ = 1/2": [15, 39, 59, 62, 67, 72, 78, 96, 104, 113, 113, 133, 191, 193, 197, 200, 230, 268, 278, 361, 474]}, "(0, 0, ζ)": {"ζ = 0": [0, 0, 0, 61, 61, 64, 64, 90, 90, 110, 116, 132, 132, 137, 137, 151, 209, 320, 344, 371, 371], "ζ = 1/4*": [11, 11, 26, 60, 60, 64, 64, 92, 92, 104, 119, 132, 132, 137, 137, 151, 209, 319, 344, 371, 371], "ζ = 1/2*": [21, 21, 51, 59, 59, 65, 65, 94, 97, 97, 118, 131, 131, 135, 135, 150, 210, 316, 344, 371, 371], "ζ = 3/4*": [28, 28, 57, 57, 66, 66, 71, 86, 102, 102, 111, 128, 128, 133, 133, 150, 211, 313, 344, 371, 371], "ζ = 1": [30, 30, 56, 56, 66, 66, 78, 90, 103, 105, 105, 127, 127, 132, 132, 150, 212, 312, 344, 371, 371]}}, "density_of_states": {"bin_width_cm-1": 25, "percent_of_modes": [0, 7, 15, 15, 15, 9, 6, 6, 6, 1, 2, 6, 1, 0, 5, 0, 0, 2, 3]}, "mean_frequency_cm-1": 157, "mean_frequency_by_element_cm-1": {"Ba": 76, "Hf": 121, "S": 207}, "debye_temperature_of_the_mean_frequency_K": 302, "widest_gap_cm-1": 38, "branch_groups": [{"branches": 17, "range_cm-1": [0, 230], "kinetic_energy_percent": {"S": 48, "Ba": 35, "Hf": 17}}, {"branches": 2, "range_cm-1": [268, 344], "kinetic_energy_percent": {"S": 97}}, {"branches": 2, "range_cm-1": [361, 474], "kinetic_energy_percent": {"S": 97}}], "zero_point_energy_meV_per_atom": 29.2, "vibrational_free_energy_meV_per_atom": {"50 K": 28, "100 K": 23, "200 K": -1, "298 K": -35, "600 K": -183, "1000 K": -439}, "vibrational_entropy_J_per_K_mol_atoms": {"50 K": 6.0, "100 K": 15.3, "200 K": 29.0, "298 K": 38.0, "600 K": 54.8, "1000 K": 67.4}, "isochoric_heat_capacity_J_per_K_mol_atoms": {"50 K": 9.9, "100 K": 16.9, "200 K": 21.8, "298 K": 23.4, "600 K": 24.5, "1000 K": 24.8}, "isochoric_specific_heat_at_298_K_J_per_g_K": 0.281, "mean_on_site_force_constant_N_per_m": {"Ba": 56, "Hf": 200, "S": 104}, "rms_displacement_along_one_axis_at_298_K_Å": null, "rms_displacement_along_one_axis_at_0_K_Å": null, "rms_displacement_by_axis_at_298_K_Å": null}, "structure": {"cell": {"a": 4.924, "c": 15.735}, "sites": [["Ba", "4e", 0, 0, 0.3579], ["Hf", "2a", 0, 0, 0], ["S", "4c", 0, 0.5, 0], ["S", "4e", 0, 0, 0.1626]], "relaxed_in": "r²SCAN+rVV10", "starting_structure": "a calculated one from the Materials Project"}, "ground_state": {"method": "r²SCAN+rVV10", "program": "dft", "energy_above_hull_meV_per_atom": 1, "magnetic_order": "none"}, "notes_on_the_results": {"notes": ["The zone's boundary is listed only where a wave doubles the cell. The softest mode there has 65% of its kinetic energy on S and 35% on Ba. S moves furthest.", "A mode at Γ or on the zone's boundary is too soft, beside the calculation's noise, to be sure of its frequency or that it's real, so the displacements are unsettled and may be far off, and the sums at 50 to 200 K are less sure than the rest."]}, "run_times": {"this_property": ["r²SCAN+rVV10 single point (7 atoms, 200 k-points): 13 s on 4 vCPUs (AMD EPYC).", "r²SCAN+rVV10 single point, 24 runs: from 8 s (7 atoms, 200 k-points) to 22 s (14 atoms, 100 k-points) on 16 vCPUs, summing to 6.5 min.", "r²SCAN DFPT permittivity and Born charges with their ground state (7 atoms, 147 k-points, further k-points of its own for the field's response): 28 s on 16 vCPUs (AMD EPYC).", "phonopy, phonon spectrum and thermal properties from given force constants (7 atoms): 2 s on 4 vCPUs (AMD EPYC).", "phonopy, phonon density of states from given force constants (7 atoms): 2 s on 4 vCPUs (AMD EPYC).", "phonopy, phonon dispersion from given force constants (7 atoms): 1 s on 4 vCPUs (AMD EPYC).", "Together these used 1.9 vCPU-hours."]}}